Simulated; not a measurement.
{"formula": "Ba2Ag3InGa4", "space_group": "P-4m2", "property": "orbital make-up of the electronic states", "method": {"name": "r²SCAN, with Löwdin's projections of the states", "program": "our DFT code", "known_error": "In our tests on 61 crystals, our DFT code and VASP agreed within 0.05 eV on a centre and 1 point on a share nine times in ten, but another choice of orbitals often changes a share by 10 to 60% of itself, and typically moves a centre by 0.1 eV, or by 0.3 for an early metal's d and 0.7 for a metal's p."}, "notes": ["Our DFT code projects the states on free atoms' orbitals, made orthogonal by Löwdin's method, and our own script averages over energy, so counts and shares are approximate.", "A shell's centre is the mean energy of the middle 80% of its filled states, over all its element's atoms, and its marks are the means around their 10% and 90% points. Its count includes its share of the bonds, so a formally empty shell has one too.", "Energies are from the Fermi level, and states are counted down to −12 eV, or −17 for Ba 5p, In 5s, In 5p, Ga 4s and Ga 4p. A shell may have gaps between its marks, so its centre is a mean and needn't be a level. Weight in a distant band can pull a mark far out, and the centre too.", "Densities of states are of both spins, and are converged to about 5%, except beside narrow peaks and in dips. Those at the Fermi level are averaged over about 0.1 eV, so beside a steep edge they take in its tail.", "The rest of the states lies in shells that aren't named, such as most elements' outer s, or in no orbital, as between the atoms. Most metals' empty p shells aren't projected on, so their neighbours' counts and shares take in part of that weight.", "The empty d shell of Ba is projected on for the shares, and not for the counts.", "The d shell of Ba is wide enough to take in part of the neighbours' states, so its weight at the Fermi level can be too high.", "These states are calculated without spin–orbit coupling, which would split Ba 5p and In 5p."], "values": {"filled_shells": {"Ba 5p": {"electrons_per_atom": 6.0, "centre_eV": -13.51, "lower_mark_eV": -13.6, "upper_mark_eV": -12.8}, "Ag 4d": {"electrons_per_atom": 9.7, "centre_eV": -5.05, "lower_mark_eV": -5.8, "upper_mark_eV": -4.2}, "In 5s": {"electrons_per_atom": 1.1, "centre_eV": -5.77, "lower_mark_eV": -8.4, "upper_mark_eV": -2.4}, "In 5p": {"electrons_per_atom": 2.3, "centre_eV": -3.11, "lower_mark_eV": -7.7, "upper_mark_eV": -0.6}, "Ga 4s": {"electrons_per_atom": 1.4, "centre_eV": -5.92, "lower_mark_eV": -8.1, "upper_mark_eV": -1.9}, "Ga 4p": {"electrons_per_atom": 2.5, "centre_eV": -2.23, "lower_mark_eV": -6.8, "upper_mark_eV": -0.3}}, "states_at_the_fermi_level_per_eV_per_atom": 0.5, "mean_states_per_eV_per_atom_in_ranges_from_the_fermi_level": {"−1.5 to 0 eV": 0.48, "−0.3 to 0 eV": 0.58, "0 to 0.3 eV": 0.46, "0 to 1.5 eV": 0.37}, "shares_at_the_fermi_level_percent": {"Ga 4p": 54, "Ba 5d": 25, "In 5p": 5, "Ag 4d": 4, "Ga 4s": 4, "the rest": 8}, "states_at_the_fermi_level_per_eV_per_atom_of_its_element": {"Ba 5d": 0.62, "Ag 4d": 0.074, "In 5s": 0.018, "In 5p": 0.26, "Ga 4s": 0.047, "Ga 4p": 0.67}}, "structure": {"cell": {"a": 4.613, "c": 11.266}, "sites": [["Ba", "2g", 0, 0.5, 0.2561], ["Ag", "1a", 0, 0, 0], ["Ag", "2g", 0, 0.5, 0.6229], ["In", "1b", 0.5, 0.5, 0], ["Ga", "1c", 0.5, 0.5, 0.5], ["Ga", "1d", 0, 0, 0.5], ["Ga", "2g", 0, 0.5, 0.8617]], "relaxed_in": "r²SCAN", "starting_structure": "a calculated one from the Alexandria database"}, "ground_state": {"method": "r²SCAN", "program": "our DFT code", "energy_above_hull_meV_per_atom": 49, "magnetic_order": "none"}, "notes_on_the_results": {"notes": ["Within 1.5 eV of the Fermi level the density of states, per eV and atom and averaged over about 0.1 eV, is highest (0.62) at −0.25 eV. It stays above half of that from −1.93 to +1.23 eV, which reaches beyond those 1.5 eV. Within 1.5 eV of the Fermi level it is lowest (0.22) at +1.35 eV."]}, "run_times": {"this_property": ["Our DFT code, r²SCAN single point with density of states, 2 runs (10 atoms, 256 k-points, 1,176-point k-mesh for the density of states): 38 to 43 s each on 16 vCPUs (AMD EPYC).", "Of these, the runs added for the analysis of the shells (methods run: r²SCAN) used 11 vCPU-minutes.", "Of these, the runs added for the analysis of the Fermi level (methods run: r²SCAN) used 10 vCPU-minutes.", "A calculation may also rest on runs that weren't added for it."]}}